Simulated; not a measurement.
{"formula": "Ta2Te3", "space_group": "P2_1/m", "property": "electric field gradients and quadrupole couplings", "method": {"name": "r²SCAN+rVV10", "program": "dft", "known_error": "In our tests on 74 crystals, 83 quadrupole couplings of various elements lay typically 10% from the measured ones, and within 25% four times in five, though small ones can be far off."}, "notes": ["The gradients are for atoms at rest. Vzz is the tensor's principal value of largest size. A coupling is the size of eQVzz/h, for the isotope's tabulated quadrupole moment Q (Stone, IAEA, INDC(NDS)-0833, 2021). A site's number counts its element's sites in the structure's order.", "Spin–orbit coupling is left out, which can move the gradients at and beside Ta and Te. In our tests it moved some heavy elements' by next to nothing, and Bi's in Bi₂Se₃ by over half."], "caution": "Some of these results are doubtful; see the notes after them.", "structure": {"cell": {"a": 7.658, "b": 3.578, "c": 10.268, "beta": 111.04}, "sites": [["Ta", "2e", -0.0002, 0.25, 0.3777], ["Ta", "2e", 0.8699, 0.25, 0.0243], ["Te", "2e", 0.2401, 0.25, 0.199], ["Te", "2e", 0.2658, 0.25, 0.8212], ["Te", "2e", 0.7199, 0.25, 0.4851]], "relaxed_in": "r²SCAN+rVV10", "starting_structure": "a calculated one from the Alexandria database"}, "values": {"sites": {"Ta1": {"Vzz_1e21_V_per_m2": 7.4, "asymmetry": 0.36, "Vzz_axis": "along b", "isotope": "181Ta", "quadrupole_coupling_size_MHz": 567, "highest_NQR_line_MHz": 120}, "Ta2": {"Vzz_1e21_V_per_m2": 21.6, "asymmetry": 0.29, "Vzz_axis": "towards a neighbouring Te", "isotope": "181Ta", "quadrupole_coupling_size_MHz": 1658, "highest_NQR_line_MHz": 352}, "Te1": {"Vzz_1e21_V_per_m2": -5.61, "asymmetry": 0.83}, "Te2": {"Vzz_1e21_V_per_m2": -10.7, "asymmetry": 0.5}, "Te3": {"Vzz_1e21_V_per_m2": -8.42, "asymmetry": 0.17}}}, "ground_state": {"method": "r²SCAN+rVV10", "program": "dft", "energy_above_hull_meV_per_atom": 60, "magnetic_order": "none"}, "notes_on_the_results": {"notes": ["By Löwdin's projections, Ta1's d orbitals hold 4.18 electrons, and dxy + dx²−y² − (dxz + dyz)/2 − dz² is +0.14, with z along the axis of Vzz; Ta2's d orbitals hold 4.11 electrons, and dxy + dx²−y² − (dxz + dyz)/2 − dz² is +0.04, with z along the axis of Vzz. These counts move charge from anions to cations, so they compare only between sites with like neighbours, and to about 0.03 electron. A positive imbalance makes Vzz more positive, but uneven p orbitals, which aren't counted, often outweigh it.", "At Te1, Te2 and Te3, a coarser mesh of k-points may change the gradient by up to a quarter, or by 0.04 × 10²¹ V/m² where it is small.", "Where the asymmetry is near 1, Vzz's sign and axis say little.", "The remaining notes are on the crystal's structure and ground state.", "The crystal lies 60 meV per atom above another structure of this formula, a measured one (COD 1539830) in space group C2/m."]}, "run_times": {"this_property": ["r²SCAN+rVV10 single point with electric field gradients, 2 runs (10 atoms): 24 s (756 k-points) and 39 s (1,512 k-points) on 16 vCPUs (AMD EPYC).", "r²SCAN+rVV10 single point (10 atoms, 336 k-points): 19 s on 16 vCPUs (AMD EPYC).", "Together these used 22 vCPU-minutes."]}}